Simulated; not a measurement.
{"formula": "ZrPtGa", "space_group": "P-62m", "property": "vacancy", "of": {"defect": "Zr vacancy", "charge": 0}, "method": {"name": "r²SCAN supercell, relaxed in a fixed cell", "program": "dft", "known_error": "In 25 pure metals the vacancy's energy was 0.3 eV from the measured one on average and up to 1.1 eV off; no alloy or metallic compound was checked, and of magnetic compounds only two oxides, whose O vacancies were 0.3 and 0.9 eV too high."}, "notes": ["It is in a supercell of 54 atoms that repeats every 10.1 Å.", "In the compound the chemical potential of Zr is at most its element's, and wherever it is lower, the vacancy costs less by as much.", "The values leave out spin–orbit coupling.", "The remaining notes are on the crystal's structure and ground state.", "A real form can lie above another if it is made at high pressure or temperature. DFT can also misrank two forms, as r²SCAN puts rutile above anatase, and hcp Co above bcc."], "caution": "Some of these results are doubtful; see the notes after them.", "structure": {"cell": {"a": 7.128, "c": 3.599}, "sites": [["Zr", "3f", 0.3964, 0, 0], ["Pt", "1a", 0, 0, 0], ["Pt", "2d", "1/3", "2/3", 0.5], ["Ga", "3g", 0.7358, 0, 0.5]], "relaxed_in": "r²SCAN", "starting_structure": "a calculated one from the Materials Project"}, "values": {"formation_energy_with_its_atom_put_in_its_element_eV": 3.43, "the_same_with_no_atom_moved_eV": 3.75, "element_as": "ω-Zr (space group P6/mmm, lower in r²SCAN than its usual form)", "change_of_net_moment_muB": 0.0}, "ground_state": {"method": "r²SCAN", "program": "dft", "energy_above_hull_meV_per_atom": 9, "magnetic_order": "none"}, "notes_on_the_results": {"notes": ["Another defect let the crystal relax to a form that is 8 meV per atom lower, so the crystal may be unstable, though in a metal so small a gain may come from the sampling of k-points.", "Relaxing moves the nearest atoms: 5 Pt by 0.07 Å outwards on average; 6 Ga by 0.10 Å inwards on average.", "A learned potential (PET-OMat) finds the crystal itself ready to distort, which may be its own error, so DFT started from the undistorted crystal. Other minima weren't looked for, and one may be lower.", "The remaining notes are on the crystal's structure and ground state.", "The crystal lies 9 meV per atom above another structure of this formula, one from the Materials Project in space group P-62c."]}, "run_times": {"this_property": ["The learned potential PET-OMat, relaxations of a supercell with a vacancy (53 atoms, 1 defect position): 23 s on 16 vCPUs (AMD EPYC).", "r²SCAN relaxation in a fixed cell, 2 runs (3×3×3 k-mesh): 70 s (53 atoms, 5 steps) and 72 s (54 atoms, 4 steps) on 16 vCPUs (Intel Xeon).", "r²SCAN single point, 5 runs: from 55 s (9 atoms, 1,050 k-points) to 4.2 min (53 atoms, 3×3×3 k-mesh, spin-polarised) on 16 vCPUs (Intel Xeon), summing to 13 min.", "r²SCAN single point (9 atoms, 162 k-points): 15 s on 4 vCPUs (Intel Xeon).", "Together these used 4.2 vCPU-hours.", "Its runs, timed or not, include those on the perfect crystal, but not any shared ones behind its element's energy."]}}